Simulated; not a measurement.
{"formula": "C19H24Cl2N2O9", "space_group": "P1", "property": "refractive index and optical absorption", "method": {"name": "r²SCAN+rVV10 by independent particles, moved to HSE06's gap, without excitons, local fields, phonons or spin–orbit coupling", "program": "dft", "known_error": "In our tests on three crystals of molecules or rare-gas atoms the refractive index was 6 to 9% too high, partly because their relaxed cells are denser than the measured ones."}, "notes": ["Local fields, which are strong in a molecule or a molecular ion, would lower the index most along its bonds, and can halve the birefringence, though they hardly changed a carbonate's.", "The onsets rest on HSE06's gap, which is too narrow in such crystals, and leave out excitons, which lower a real edge and so take back much of that error, or reverse it. In our two tests, that gap lay 0.3 and 0.4 eV above the measured edge of absorption.", "Coordinates of k are in the reciprocal axes of the conventional cell.", "The remaining notes are on the crystal's structure and ground state.", "In a crystal of molecules, the gap in r²SCAN+rVV10 was typically 35 to 45% narrower than by G₀W₀ in our tests."], "values": {"refractive_index_at_long_wavelengths": 1.69, "electronic_permittivity": 2.86, "refractive_index_at_589_nm": 1.73, "refractive_index_at_589_nm_by_polarisation": {"at 54° from c": 1.61, "at 35° from b": 1.74, "at 29° from a": 1.83}, "birefringence_at_long_wavelengths": 0.183, "birefringence_at_589_nm": 0.223, "abbe_number": 22, "onset_of_direct_absorption_at_1_per_μm_eV": 3.93, "onset_above_band_gap_eV": 0.17, "onset_of_direct_absorption_at_10_per_μm_eV": 4.02, "direct_absorption_at_589_nm_per_μm": 0, "efficiency_of_an_ideal_solar_cell_0.5_μm_thick_by_direct_absorption_percent": 0.1}, "structure": {"cell": {"a": 6.326, "b": 7.658, "c": 11.16, "alpha": 88.3, "beta": 76.46, "gamma": 83.81}, "sites": [["C", "1a", 0, 0, 0], ["C", "1a", -0.0044, 0.1447, 0.9224], ["C", "1a", 0.0781, 0.0919, 0.4878], ["C", "1a", 0.2319, 0.9988, 0.4057], ["C", "1a", 0.3636, 0.6786, 0.3595], ["C", "1a", 0.3694, 0.8409, 0.4375], ["C", "1a", 0.4469, 0.7851, 0.8259], ["C", "1a", 0.446, 0.9384, 0.7531], ["C", "1a", 0.581, 0.7599, 0.9066], ["C", "1a", 0.5825, 0.0641, 0.7591], ["C", "1a", 0.611, 0.8739, 0.4214], ["C", "1a", 0.6658, 0.7793, 0.2034], ["C", "1a", 0.7132, 0.9183, 0.2871], ["C", "1a", 0.7227, 0.8861, 0.9169], ["C", "1a", 0.7225, 0.0373, 0.84], ["C", "1a", 0.7375, 0.5602, 0.3665], ["C", "1a", 0.7351, 0.7062, 0.4583], ["C", "1a", 0.8567, 0.7245, 0.0933], ["C", "1a", 0.863, 0.872, 0.9996], ["H", "1a", -0.0116, 0.2099, 0.4617], ["H", "1a", 0.038, 0.0533, 0.5842], ["H", "1a", 0.112, 0.9898, 0.0601], ["H", "1a", 0.0967, 0.2505, 0.9202], ["H", "1a", 0.1455, 0.6013, 0.083], ["H", "1a", 0.2652, 0.0402, 0.3096], ["H", "1a", 0.2572, 0.7044, 0.2955], ["H", "1a", 0.3133, 0.5663, 0.4173], ["H", "1a", 0.3058, 0.8068, 0.5338], ["H", "1a", 0.34, 0.6864, 0.8191], ["H", "1a", 0.3351, 0.9574, 0.692], ["H", "1a", 0.5251, 0.8272, 0.166], ["H", "1a", 0.58, 0.6403, 0.9608], ["H", "1a", 0.5829, 0.5226, 0.2261], ["H", "1a", 0.5822, 0.1835, 0.7042], ["H", "1a", 0.6209, 0.982, 0.4809], ["H", "1a", 0.6485, 0.0477, 0.2605], ["H", "1a", 0.6583, 0.6666, 0.5517], ["H", "1a", 0.6717, 0.4431, 0.412], ["H", "1a", 0.8249, 0.6045, 0.0528], ["H", "1a", 0.8594, 0.2689, 0.7904], ["H", "1a", 0.8892, 0.919, 0.2758], ["H", "1a", 0.8985, 0.5238, 0.3077], ["H", "1a", 0.9016, 0.7305, 0.4586], ["O", "1a", 0.0064, 0.7233, 0.6738], ["O", "1a", 0.0538, 0.6955, 0.1328], ["O", "1a", 0.0437, 0.5206, 0.8342], ["O", "1a", 0.2583, 0.3579, 0.2326], ["O", "1a", 0.2685, 0.4742, 0.6333], ["O", "1a", 0.3137, 0.4037, 0.0166], ["O", "1a", 0.4064, 0.1224, 0.0943], ["O", "1a", 0.6169, 0.3553, 0.1088], ["O", "1a", 0.8897, 0.439, 0.6733], ["N", "1a", 0.5893, 0.6244, 0.2832], ["N", "1a", 0.8601, 0.1602, 0.8473], ["Cl", "1a", 0.0538, 0.5406, 0.7031], ["Cl", "1a", 0.3967, 0.3083, 0.1138]], "relaxed_in": "r²SCAN+rVV10", "starting_structure": "a measured one from the Crystallography Open Database"}, "ground_state": {"method": "r²SCAN+rVV10", "program": "dft", "energy_above_hull_meV_per_atom": 503, "magnetic_order": "none"}, "notes_on_the_results": {"notes": ["Every transition is moved up by 0.80 eV, which makes the least direct gap 3.93 eV, as in HSE06. The band gap in HSE06 is 3.76 eV, and without phonons nothing is absorbed between the two.", "The transition across r²SCAN+rVV10's least direct gap, at the zone-boundary point k = (0, 0, 0.5), is weak: its Kane energy 2|p|²/m is 0.03 eV, as a mean over polarisations. The first transition at that point whose mean Kane energy is 1 eV or more lies 0.14 eV higher. But absorption is strong just above that gap, so the transition across the least direct gap doesn't describe the edge.", "Some polarisation reaches 1 per μm at 3.93 eV, and at 4.27 eV all of them do, a spread of 0.34 eV. The first polarisation lies at 47° from b and the last at 50° from c, 65° apart.", "Up to 11 eV, the mean ε₂, smoothed by 0.1 eV, has 7 peaks, of which the lowest in energy and the most prominent are 2.2 at 4.1 eV, 1.5 at 5.2 eV, 1.9 at 5.9 eV and 2.0 at 6.5 eV.", "The remaining notes are on the crystal's structure and ground state.", "Its volume ends 7% smaller than in the measured structure from which it began. The calculation leaves out thermal and zero-point expansion."]}, "run_times": {"this_property": ["HSE06 single point with band energies (56 atoms, 12 k-points, bands at 7 k-points): 45 s on 16 vCPUs (AMD EPYC).", "r²SCAN+rVV10 single point with independent-particle optics (56 atoms, 36 k-points, 219 bands, k·p interpolation between the k-points): 91 s on 16 vCPUs (Intel Xeon).", "r²SCAN+rVV10 single point with independent-particle optics (56 atoms, 36 k-points, 1 k-point for the optics, 77 empty bands): 47 s on 16 vCPUs (AMD EPYC).", "Together these used 49 vCPU-minutes."]}}